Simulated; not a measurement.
{"formula": "RbAuPo", "space_group": "Pmma", "property": "relaxed structure and formation energy", "method": {"name": "r²SCAN+rVV10", "program": "our DFT code", "known_error": "On compounds with a large volume per atom in our tests, it missed measured formation enthalpies by 0.06 eV per atom and volumes by 1.7% on average."}, "notes": ["A learned potential took the relaxation's first steps, and DFT finished it. No distortion of lower symmetry was looked for, except any that an order of spins or orbitals brings, so the crystal may be unstable against one.", "The values with spin–orbit coupling rest on a further run, with no atom moved. All the others leave it out. In our tests on six compounds, our DFT code and VASP differed by 0.01 eV per atom on average in the coupling's effect on the formation energy.", "The hull is built from a list of measured and predicted phases of these elements, in the same method. Most of those were relaxed by a learned potential and then loosely by DFT, which in a few left the potential's cell as it was.", "In our tests the cohesive energies of 22 transition metals missed by 0.4 eV per atom on average, and a compound carries its elements' errors in proportion.", "Without spin–orbit coupling, which lowers free atoms of Tl, Pb, Bi and Po, the cohesive energy is too high.", "The density takes Po's mass number as 209.", "The formation energy is relative to bcc Rb, fcc Au and simple cubic Po.", "Nearly all the compounds of Po from which the hull is built are copies of like elements' compounds, so a missing competing phase is likelier than usual.", "Polonium has no stable isotope, so this crystal is radioactive.", "Its two gaps alone don't show whether spin–orbit coupling has inverted the bands.", "Without spin–orbit coupling, the gap in r²SCAN+rVV10 of a compound of Pb, Bi or Po can be far wider than the real one, as it is in PbTe and Bi₂Te₃.", "With spin–orbit coupling a gap in r²SCAN+rVV10 is usually too narrow, unless the bands are inverted, so it needn't be nearer the real one than the gap without."], "structure": {"cell": {"a": 5.766, "b": 5.204, "c": 7.409}, "sites": [["Rb", "2e", 0.25, 0, 0.2744], ["Au", "2b", 0, 0.5, 0], ["Po", "2f", 0.25, 0.5, 0.688]], "relaxed_in": "r²SCAN+rVV10", "before_relaxation": {"source": "a calculated one, made by putting other elements into a structure from the Materials Project or the Crystallography Open Database, with its cell estimated from like compounds, by learned potentials and a fit to DFT's volumes", "space_group": "Pmma", "cell": {"a": 6.105, "b": 5.207, "c": 7.37}, "sites": [["Rb", "2e", 0.25, 0, 0.2777], ["Au", "2b", 0, 0.5, 0], ["Po", "2f", 0.25, 0.5, 0.6915]]}}, "values": {"formation_energy_eV_per_atom": -0.607, "energy_above_hull_meV_per_atom": 0, "cohesive_energy_eV_per_atom": 2.97, "band_gap_eV": 0.98, "gap_is_direct": false, "least_direct_gap_eV": 1.1, "density_g_per_cm3": 7.34, "volume_Å3_per_atom": 37.05, "magnetic_order": "none", "formation_energy_with_spin_orbit_eV_per_atom": -0.541, "band_gap_with_spin_orbit_eV": 0.67, "least_direct_gap_with_spin_orbit_eV": 0.81, "dimensions_of_bonding": 3, "is_polar": false, "nearest_neighbours_Å": {"Au–Po": 2.72, "Rb–Au": 3.6}, "neighbours": {"Rb": "4 Au at 3.60 Å, 6 Po (4 at 3.89 and 2 at 4.02 Å) and 2 Rb at 4.41 Å", "Au": "2 Po at 2.72 Å, 2 Au at 2.88 Å and 4 Rb at 3.60 Å", "Po": "2 Au at 2.72 Å (64° apart), 6 Rb (4 at 3.89 and 2 at 4.02 Å) and 2 Po at 4.01 Å"}, "lowest_mixture_of_other_formulas": [{"formula": "RbPo", "space_group": "Pbam", "share_of_atoms": 0.667, "formation_energy_eV_per_atom": -0.9, "structure_is_by_analogy": true}, {"formula": "Au", "share_of_atoms": 0.333}], "energy_above_that_mixture_meV_per_atom": -7}, "notes_on_the_results": {"notes": ["Another structure of this formula, one built by analogy with a form of RbAuTe, in space group P6_3/mmc, lies 4 meV per atom above the crystal, which counts as a tie, and its volume is about 5% smaller.", "The relaxed crystal is itself among the listed phases, one built by analogy with a form of RbAuTe.", "No moments survive from a start with parallel spins.", "The band gap is indirect, from the zone-boundary point k = (0, 0, 0.5) to a point near k = (0, 0, 0.11). The least direct gap lies at a point near k = (0, 0, 0.06). Here k is in the reciprocal axes of the conventional cell."]}, "run_times": {"relaxation_and_ground_state": ["Our DFT code, r²SCAN+rVV10 single point, 2 runs (6 atoms, 36 k-points): 18 s and 40 s (spin-polarised) on 4 vCPUs (Intel Xeon).", "Our DFT code, r²SCAN+rVV10 relaxation (6 atoms, 36 k-points, 18 steps): 4.0 min on 4 vCPUs (Intel Xeon).", "Our DFT code, r²SCAN+rVV10 relaxation (6 atoms, 180 k-points, 10 steps): 1.9 min on 16 vCPUs (Intel Xeon).", "Our DFT code, r²SCAN+rVV10 single point with band energies, 4 runs (6 atoms, 54 k-points): from 21 s (bands at 7 k-points) to 47 s (bands at 72 k-points) on 4 vCPUs (Intel Xeon), summing to 1.9 min.", "Our DFT code, r²SCAN+rVV10+SOC single point with band energies, 2 runs (6 atoms, 36 k-points): 46 s (bands at 15 k-points) and 8.6 min (with a search for the band edges over many further k-points) on 16 vCPUs (Intel Xeon).", "Together these used 3.4 vCPU-hours."]}}